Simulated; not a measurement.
{"formula": "Ca6VO8", "space_group": "I4/mmm", "property": "magnetic ground state among collinear orders", "method": {"name": "r²SCAN+U (U = 1 eV on V)", "program": "dft", "known_error": "On oxides and halides with a U in our tests, it told rightly whether a magnet has a net moment or is an antiferromagnet in 158 of 184, missed measured ordered moments by 0.3 μB on average, and gave an order to 10 of 11 that really have none."}, "notes": ["The moments are spins alone, and a site's is that within a sphere whose radius is about 0.4 of its atom's shortest bond.", "A U can give moments to a compound with one d electron that really has none, as it does the metal SrVO₃, and VO₂, whose ions really pair.", "With a U, an order of the d orbitals can distort a crystal far more than it really does."], "caution": "Some of these results are doubtful; see the notes after them.", "values": {"magnetic_order": "ferromagnetic", "kind_of_order_is_decided_in_this_method": false, "net_moment_μB_per_formula_unit": 1.0, "magnetisation_T": 0.056, "site_moments_μB": {"V": 0.83}, "list_of_orders": [{"order": "spins opposed in 2/3 of the V–V pairs at 6.64 Å", "energy_meV_per_magnetic_atom": -0.7}, {"order": "parallel spins", "energy_meV_per_magnetic_atom": 0}, {"order": "spins opposed in half of the V–V pairs at 6.64 Å", "energy_meV_per_magnetic_atom": 0.1}, {"order": "no moments", "energy_meV_per_magnetic_atom": 825}]}, "structure": {"cell": {"a": 6.633, "c": 9.419}, "sites": [["Ca", "4c", 0, 0.5, 0], ["Ca", "8f", 0.25, 0.25, 0.25], ["V", "2a", 0, 0, 0], ["O", "4d", 0, 0.5, 0.25], ["O", "4e", 0, 0, 0.2148], ["O", "8h", 0.2104, 0.2104, 0]], "relaxed_in": "r²SCAN+U (U = 1 eV on V)", "starting_structure": "a calculated one from the Alexandria database"}, "ground_state": {"method": "r²SCAN+U", "program": "dft", "energy_above_hull_meV_per_atom": 27}, "notes_on_the_results": {"notes": ["By their coarse meshes of k-points, the list's energies can be several meV off.", "The lowest orders that were compared lie within 1 meV per magnetic atom of each other, so in this method the crystal would order only below about 10 K, if at all, unless other pairs of spins couple more strongly.", "The crystal's structure is within 0.1 Å of space group Fm-3m.", "The crystal's relaxation began in space group Fm-3m with 15 atoms in the primitive cell, and didn't keep that symmetry.", "The magnetic order is undecided, since the lowest states are too close to rank with confidence. One of them has opposed spins and no net moment, and the values are for another.", "This is the lowest state found from five collinear starts. The list's distances and energies, per V, are from rougher runs with fewer k-points, on the structure relaxed from parallel spins. With the full k-points, and relaxed only where that promised a gain, the best other state lies within 0.1 meV per V of it. The gap depends on the order: in r²SCAN+U and on the same k-points, another state, with opposed spins and no net moment, has a gap that is 0.16 eV wider. In the list, the state at +825 is a metal.", "The electrons with a U may settle in several states, and this is the lowest that a search found in this cell. The orbitals with a U have less symmetry than the starting structure, and the atoms were free to follow. A run that starts from free atoms' orbitals, with high parallel spins, ends instead in a metal. Before DFT's relaxation, which may have begun from a structure that a learned potential had relaxed, that lies 27 meV per atom above the lowest state that a search of the orbitals finds."]}}